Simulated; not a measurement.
{"formula": "K2Hg3Ge2S8", "space_group": "C2", "property": "Raman spectrum", "method": {"name": "harmonic modes at Γ, from force constants by displacements in r²SCAN+rVV10, and Born charges and Raman tensors by perturbation theory in r²SCAN, with Placzek's formula for a powder's areas at 532 nm and 300 K, off resonance", "program": "The DFT code, with our own scripts for the modes, their symmetries and their areas", "known_error": "In our tests on 40 insulators, half of 110 measured Raman lines were met within 1.4%, and nine in ten within 7%; the line of largest area was the one that is measured strongest in 8 of 10 crystals (whose spectra we took from memory), and no efficiency was set against a measured one."}, "notes": ["Strongest means of largest area. Widths aren't calculated, and a narrow line may stand taller.", "Only a few kinds of bond are examined in naming a mode's motion, so it may also stretch others.", "Stability away from Γ wasn't calculated.", "The values leave out spin–orbit coupling.", "The remaining notes are on the crystal's structure and ground state.", "The gap in r²SCAN+rVV10 is typically 20 to 30% too narrow, by our tests."], "caution": "Some of these results are doubtful; see the notes after them.", "values": {"lines_allowed_by_symmetry": 42, "strongest_line_cm-1": 291, "strongest_line_percent_of_area": 16, "strongest_line_efficiency_1e-9_per_cm_per_sr": 700, "total_efficiency_1e-9_per_cm_per_sr": 4300, "lines": [{"frequency_cm-1": 34, "symmetry": "A", "area_percent_of_strongest": null, "kinetic_energy_and_motion": "Hg 95%"}, {"frequency_cm-1": 35, "symmetry": "B", "area_percent_of_strongest": null, "kinetic_energy_and_motion": "Hg 84%"}, {"frequency_cm-1": 39, "symmetry": "A", "area_percent_of_strongest": null, "kinetic_energy_and_motion": "Hg 91%"}, {"frequency_cm-1": 50, "symmetry": "B", "area_percent_of_strongest": null, "kinetic_energy_and_motion": "Hg 89%"}, {"frequency_cm-1": 52, "symmetry": "B", "area_percent_of_strongest": 3, "kinetic_energy_and_motion": "Hg 80%"}, {"frequency_cm-1": 60, "symmetry": "A", "area_percent_of_strongest": 29, "kinetic_energy_and_motion": "Hg 35%, K 30%, S 25%"}, {"frequency_cm-1": 60, "symmetry": "B", "area_percent_of_strongest": 30, "kinetic_energy_and_motion": "S 38%, K 26%, Ge 18%"}, {"frequency_cm-1": 66, "symmetry": "A", "area_percent_of_strongest": 16, "kinetic_energy_and_motion": "S 37%, K 33%, Ge 21%"}, {"frequency_cm-1": 71, "symmetry": "B", "area_percent_of_strongest": 9, "kinetic_energy_and_motion": "K 48%, S 29%, Hg 20%"}, {"frequency_cm-1": 77, "symmetry": "B", "area_percent_of_strongest": 9, "kinetic_energy_and_motion": "S 37%, Hg 27%, K 25%"}, {"frequency_cm-1": 78, "symmetry": "B", "area_percent_of_strongest": 13, "kinetic_energy_and_motion": "Hg 74%, S 18%"}, {"frequency_cm-1": 82, "symmetry": "A", "area_percent_of_strongest": 18, "kinetic_energy_and_motion": "S 47%, K 35%"}, {"frequency_cm-1": 96, "symmetry": "A", "area_percent_of_strongest": 42, "kinetic_energy_and_motion": "S 61%, Ge 22%"}, {"frequency_cm-1": 107, "symmetry": "B", "area_percent_of_strongest": 14, "kinetic_energy_and_motion": "S 40%, K 28%, Ge 20%"}, {"frequency_cm-1": 111, "symmetry": "B", "area_percent_of_strongest": 3, "kinetic_energy_and_motion": "K 50%, S 28%"}, {"frequency_cm-1": 113, "symmetry": "A", "area_percent_of_strongest": 8, "kinetic_energy_and_motion": "K 60%, Ge 21%, S 17%"}, {"frequency_cm-1": 133, "symmetry": "A", "area_percent_of_strongest": 18, "kinetic_energy_and_motion": "K 58%, S 30%"}, {"frequency_cm-1": 136, "symmetry": "B", "area_percent_of_strongest": "<1", "kinetic_energy_and_motion": "Ge 35%, S 29%, K 23%"}, {"frequency_cm-1": 146, "symmetry": "B", "area_percent_of_strongest": 7, "kinetic_energy_and_motion": "S 66%, K 24%"}, {"frequency_cm-1": 147, "symmetry": "A", "area_percent_of_strongest": 4, "kinetic_energy_and_motion": "S 53%, K 40%"}, {"frequency_cm-1": 148, "symmetry": "A", "area_percent_of_strongest": 41, "kinetic_energy_and_motion": "S 56%, Ge 27%, K 16%"}, {"frequency_cm-1": 153, "symmetry": "B", "area_percent_of_strongest": 3, "kinetic_energy_and_motion": "S 56%, K 40%"}, {"frequency_cm-1": 163, "symmetry": "A", "area_percent_of_strongest": 8, "kinetic_energy_and_motion": "S 97%"}, {"frequency_cm-1": 164, "symmetry": "B", "area_percent_of_strongest": 9, "kinetic_energy_and_motion": "S 84%"}, {"frequency_cm-1": 191, "symmetry": "B", "area_percent_of_strongest": 9, "kinetic_energy_and_motion": "S 74%, Ge 24%"}, {"frequency_cm-1": 192, "symmetry": "A", "area_percent_of_strongest": 12, "kinetic_energy_and_motion": "S 68%, Ge 26%"}, {"frequency_cm-1": 200, "symmetry": "B", "area_percent_of_strongest": 12, "kinetic_energy_and_motion": "S 71%, Ge 27%"}, {"frequency_cm-1": 202, "symmetry": "A", "area_percent_of_strongest": 9, "kinetic_energy_and_motion": "S 76%, Ge 23%"}, {"frequency_cm-1": 266, "symmetry": "A", "area_percent_of_strongest": 23, "kinetic_energy_and_motion": "S 99%"}, {"frequency_cm-1": 291, "symmetry": "A", "area_percent_of_strongest": 100, "kinetic_energy_and_motion": "S 100%"}, {"frequency_cm-1": 299, "symmetry": "B", "area_percent_of_strongest": 2, "kinetic_energy_and_motion": "S 80%, Hg 18%"}, {"frequency_cm-1": 311, "symmetry": "B", "area_percent_of_strongest": 10, "kinetic_energy_and_motion": "S 79%, Hg 15%"}, {"frequency_cm-1": 317, "symmetry": "A", "area_percent_of_strongest": 73, "kinetic_energy_and_motion": "S 97%"}, {"frequency_cm-1": 348, "symmetry": "B", "area_percent_of_strongest": 4, "kinetic_energy_and_motion": "S 84%"}, {"frequency_cm-1": 356, "symmetry": "A", "area_percent_of_strongest": 29, "kinetic_energy_and_motion": "S 94%; stretches Ge–S"}, {"frequency_cm-1": 364, "symmetry": "B", "area_percent_of_strongest": 2, "kinetic_energy_and_motion": "S 87%; stretches Ge–S"}, {"frequency_cm-1": 367, "symmetry": "A", "area_percent_of_strongest": 3, "kinetic_energy_and_motion": "S 72%, Ge 28%; stretches Ge–S"}, {"frequency_cm-1": 370, "symmetry": "B", "area_percent_of_strongest": 6, "kinetic_energy_and_motion": "S 75%, Ge 25%; stretches Ge–S"}, {"frequency_cm-1": 381, "symmetry": "B", "area_percent_of_strongest": 5, "kinetic_energy_and_motion": "S 73%, Ge 26%; stretches Ge–S"}, {"frequency_cm-1": 382, "symmetry": "A", "area_percent_of_strongest": 7, "kinetic_energy_and_motion": "S 68%, Ge 32%; stretches Ge–S"}, {"frequency_cm-1": 416, "symmetry": "A", "area_percent_of_strongest": 14, "kinetic_energy_and_motion": "S 69%, Ge 31%; stretches Ge–S"}, {"frequency_cm-1": 417, "symmetry": "B", "area_percent_of_strongest": 6, "kinetic_energy_and_motion": "S 72%, Ge 28%; stretches Ge–S"}], "optical_modes_by_where_symmetry_allows_them": {"Raman and infrared": "20A + 22B"}, "mean_electronic_permittivity": 5.09}, "structure": {"cell": {"a": 9.722, "b": 8.187, "c": 9.668, "beta": 93.86}, "sites": [["K", "4c", 0.2244, 0, 0.737], ["Hg", "2a", 0, 0.324, 0], ["Hg", "2a", 0, 0.8099, 0], ["Hg", "2b", 0, 0.6384, 0.5], ["Ge", "4c", 0.235, 0.4973, 0.7664], ["S", "4c", 0.0411, 0.3506, 0.7548], ["S", "4c", 0.0761, 0.8428, 0.2424], ["S", "4c", 0.2374, 0.6429, 0.5698], ["S", "4c", 0.2503, 0.1453, 0.0466]], "relaxed_in": "r²SCAN+rVV10", "starting_structure": "a measured one from the Crystallography Open Database"}, "ground_state": {"method": "r²SCAN+rVV10", "program": "dft", "energy_above_hull_meV_per_atom": 0, "magnetic_order": "none"}, "notes_on_the_results": {"notes": ["Its lines under 50 cm⁻¹ aren't counted among the strongest, in the shares or in the efficiencies. They lie close to the laser's own line, and their areas go nearly as the inverse square of an unsure frequency. As calculated, and in percent of the strongest line above 50 cm⁻¹, those areas are 44 at 34, 80 at 35, 67 at 39 and 38 at 50 cm⁻¹.", "The line at 317 cm⁻¹ is 73% as strong as the strongest, so the calculation's error could make them change places.", "In the vibration at 291 cm⁻¹, with the largest move of an atom taken as 0.1 Å, the first-order changes of length include −0.01 to +0.02 Å for Ge–S (2.17 to 2.24 Å long, and changing most at 2.17), 0.00 to +0.10 Å for Hg–S (2.36 to 2.44 Å long, and changing most at 2.42) and −0.02 to +0.01 Å for K–S (3.21 to 3.58 Å long, and changing most at 3.41).", "For the three strongest lines above 50 cm⁻¹, the sites with at least 15% of the kinetic energy are: S2 (78%) and S1 (16%) in the A line at 291 cm⁻¹; S3 (88%) in the A line at 317 cm⁻¹; S4 (32%), Ge (22%) and S2 (18%) in the A line at 96 cm⁻¹. An element's sites are numbered in the structure's order.", "With a least direct gap of only 2.30 eV in r²SCAN+rVV10, the Raman strengths are rough, and in our test a gap of 1.2 eV gave ZnO the wrong strongest line. They grow fast as a gap narrows, so any error in the gap shows in them, and a laser of 2.33 eV that is near the real gap, or above it, gives other strengths, by resonance.", "Polar modes are given at their transverse frequencies, with only the Raman area that is scattered within about 15 cm⁻¹ of those. Their longitudinal and oblique waves scatter at other frequencies, up to 428 cm⁻¹, and are left out of the lines, the total and the shares."]}, "run_times": {"this_property": ["r²SCAN+rVV10 finite-difference Γ-point phonons with their ground state (15 atoms, 48 k-points): 4.0 min on 16 vCPUs (AMD EPYC).", "r²SCAN DFPT permittivity and Born charges with their ground state (15 atoms, 48 k-points, further k-points of its own for the field's response): 45 s on 16 vCPUs (AMD EPYC).", "r²SCAN DFPT Raman tensors and χ⁽²⁾ with their ground state (15 atoms, 48 k-points, 100-point k-mesh for the density and further k-points of its own for the field's response): 2.6 min on 16 vCPUs (AMD EPYC).", "Together these used 2.0 vCPU-hours."]}}